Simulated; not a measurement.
{"formula": "K4SrSi3O9", "space_group": "Ama2", "property": "relaxed structure and formation energy", "method": {"name": "r²SCAN", "program": "dft", "known_error": "On oxides and halides in our tests, it missed measured formation enthalpies by 0.07 eV per atom and volumes by 1% on average. Its competing phases and elements may have used any of our builds. Put on one zero, their energies agreed within 0.13 meV per atom in nine of ten, but about one magnetic run in fifty ended in another state."}, "notes": ["A learned potential took the relaxation's first steps, and DFT finished it. No distortion of lower symmetry was looked for, except any that an order of spins or orbitals brings, so the crystal may be unstable against one.", "The hull is built from a list of measured and predicted phases of these elements, in the same method. Most of those were relaxed by a learned potential and then loosely by DFT, which in a few left the potential's cell as it was.", "A label such as K1 counts that element's sites, in the structure's order.", "The formation energy is relative to bcc K, fcc Sr (ferromagnetic in r²SCAN, unlike the real metal; the moments lower that metal by about 8 meV per Sr atom), diamond Si and O₂ molecules.", "Our list of phases has no other structure of this formula, so none was compared.", "The gap in r²SCAN is typically 20 to 30% too narrow, by our tests."], "structure": {"cell": {"a": 10.999, "b": 7.945, "c": 11.919}, "sites": [["K", "4a", 0, 0, 0], ["K", "4a", 0, 0, 0.4441], ["K", "4b", 0.25, 0.0539, 0.6566], ["K", "4b", 0.25, 0.2234, 0.9491], ["Sr", "4b", 0.25, 0.4901, 0.7099], ["Si", "4b", 0.25, 0.2758, 0.4089], ["Si", "8c", 0.0311, 0.3057, 0.2305], ["O", "4a", 0, 0, 0.6847], ["O", "4b", 0.25, 0.074, 0.4192], ["O", "4b", 0.25, 0.378, 0.524], ["O", "8c", 0.0903, 0.2802, 0.778], ["O", "8c", 0.1027, 0.2134, 0.1314], ["O", "8c", 0.1289, 0.3385, 0.3362]], "relaxed_in": "r²SCAN", "before_relaxation": {"source": "a calculated one from the Materials Project", "space_group": "Ama2", "cell": {"a": 10.999, "b": 7.947, "c": 11.925}, "sites": [["K", "4a", 0, 0, 0], ["K", "4a", 0, 0, 0.4438], ["K", "4b", 0.25, 0.0536, 0.6567], ["K", "4b", 0.25, 0.2235, 0.949], ["Sr", "4b", 0.25, 0.4902, 0.7101], ["Si", "4b", 0.25, 0.2755, 0.4091], ["Si", "8c", 0.0311, 0.3057, 0.2306], ["O", "4a", 0, 0, 0.6851], ["O", "4b", 0.25, 0.0736, 0.4196], ["O", "4b", 0.25, 0.378, 0.524], ["O", "8c", 0.0905, 0.2801, 0.7779], ["O", "8c", 0.1028, 0.2136, 0.1313], ["O", "8c", 0.1289, 0.3377, 0.3361]]}}, "values": {"formation_energy_eV_per_atom": -2.767, "energy_above_hull_meV_per_atom": 0, "cohesive_energy_eV_per_atom": 5.4, "band_gap_eV": 4.94, "gap_is_direct": false, "least_direct_gap_eV": 4.96, "density_g_per_cm3": 3.01, "volume_Å3_per_atom": 15.32, "magnetic_order": "none", "dimensions_of_bonding": 3, "is_polar": true, "nearest_neighbours_Å": {"Si–O": 1.59, "Sr–O": 2.39, "K–O": 2.57}, "neighbours": {"K1 and K4": "6 O at 2.57 to 2.93 Å", "K2": "9 O (5 at 2.82 to 2.87 and 4 at 3.30 to 3.38 Å)", "K3": "10 O at 2.80 to 3.17 Å", "Sr": "6 O (1 at 2.39, 2 at 2.55 and 3 at 2.58 Å) [SrO₆ octahedron, angles 78 to 100°; 2 more O at 3.42 Å]", "Si1 and Si2": "4 O at 1.59 to 1.68 Å [SiO₄ tetrahedron, angles 104 to 118°]", "O1": "2 Si at 1.67 Å (142° apart) and 3 K (2 at 2.80 and 1 at 2.87 Å)", "O2 and O3": "1 Si at 1.59 to 1.61 Å, 1 Sr at 2.39 to 2.58 Å and 4 K at 2.81 to 3.02 Å", "O4": "1 Si at 1.60 Å, 1 Sr at 2.55 Å and 3 K (1 at 2.73, 1 at 2.82 and 1 at 2.90 Å)", "O5": "1 Si at 1.60 Å, 4 K (2 at 2.57 to 2.71 and 2 at 3.17 to 3.38 Å) and 1 Sr at 2.58 Å", "O6": "2 Si at 1.67 and 1.68 Å (149° apart) and 3 K (1 at 2.73, 1 at 3.05 and 1 at 3.30 Å)"}, "shortest_distances_of_other_pairs_Å": {"Si–Si": 3.16, "K–Si": 3.23, "Sr–Si": 3.28, "K–K": 3.33, "K–Sr": 3.52}, "lowest_mixture_of_other_formulas": [{"formula": "K2SiO3", "space_group": "Cmce", "share_of_atoms": 0.706, "formation_energy_eV_per_atom": -2.538, "structure_is_by_analogy": true}, {"formula": "SrSiO3", "space_group": "C2/c", "share_of_atoms": 0.294, "formation_energy_eV_per_atom": -3.271, "structure_is_from": "the Materials Project"}], "energy_above_that_mixture_meV_per_atom": -14}, "notes_on_the_results": {"notes": ["Through its 6 O, Sr shares corners with 6 Si. Through its 4 O, each Si shares corners with 2 Sr and 2 Si (Si–O–Si 142 to 149°). That count leaves out K.", "The K₂SiO₃ in the mixture lies 5 meV per atom below a measured form, which is in space group P2_1/c (COD 1530995).", "The relaxed crystal is itself among the listed phases, one from the Materials Project, and the Materials Project or the COD lists a sample in its space group.", "No moments survive from a start with parallel spins.", "The band gap is indirect, from a point near k = (0, 0.67, 0) to Γ. The least direct gap lies at Γ. Here k is in the reciprocal axes of the conventional cell."]}, "run_times": {"relaxation_and_ground_state": ["The learned potential PET-MAD, first guess at the structure, which DFT may not use (34 atoms): 13 s on 4 vCPUs (AMD EPYC).", "r²SCAN single point (34 atoms, 18 k-points, spin-polarised): 45 s on 4 vCPUs (AMD EPYC).", "r²SCAN single point (34 atoms, 96 k-points): 19 s on 16 vCPUs (AMD EPYC).", "r²SCAN relaxation (34 atoms, 18 k-points, 5 steps): 16 s on 16 vCPUs (AMD EPYC).", "r²SCAN single point with band energies, 2 runs (34 atoms, 24 k-points): 18 s (bands at 16 k-points) and 27 s (bands at 43 k-points) on 16 vCPUs (AMD EPYC).", "Together these used 25 vCPU-minutes."]}}